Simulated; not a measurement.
{"formula": "Hf3C2O", "space_group": "C2/m", "property": "relaxed structure and formation energy", "method": {"name": "r²SCAN", "program": "dft", "known_error": "On alloys and other crystals with few anions or none in our tests, it missed measured formation enthalpies by 0.05 eV per atom and volumes by 1.5% on average. Its competing phases and elements may have used any of our builds. Put on one zero, their energies agreed within 0.13 meV per atom in nine of ten, but about one magnetic run in fifty ended in another state."}, "notes": ["A learned potential took the relaxation's first steps, and DFT finished it. No distortion of lower symmetry was looked for, except any that an order of spins or orbitals brings, so the crystal may be unstable against one.", "The values with spin–orbit coupling rest on a further run, with no atom moved. All the others leave it out.", "The hull is built from a list of measured and predicted phases of these elements, in the same method. Most of those were relaxed by a learned potential and then loosely by DFT, which in a few left the potential's cell as it was.", "In our tests the cohesive energies of 22 transition metals missed by 0.4 eV per atom on average, and a compound carries its elements' errors in proportion.", "The states at the Fermi level are averaged over about 0.1 eV.", "A label such as Hf1 counts that element's sites, in the structure's order.", "The formation energy is relative to hcp Hf, graphite and O₂ molecules.", "Our list of phases has no other structure of this formula, so none was compared."], "values": {"formation_energy_eV_per_atom": -1.67, "energy_above_hull_meV_per_atom": 46, "cohesive_energy_eV_per_atom": 7.86, "band_gap_eV": 0.0, "states_at_fermi_level_per_eV_per_atom": 0.24, "unenhanced_sommerfeld_coefficient_mJ_per_K2_per_mol_of_atoms": 0.56, "density_g_per_cm3": 12.94, "volume_Å3_per_atom": 12.31, "magnetic_order": "none", "formation_energy_with_spin_orbit_eV_per_atom": -1.665, "band_gap_with_spin_orbit_eV": 0.0, "states_at_fermi_level_with_spin_orbit_per_eV_per_atom": 0.24, "dimensions_of_bonding": 3, "is_polar": false, "nearest_neighbours_Å": {"Hf–C": 2.21, "Hf–O": 2.33}, "neighbours": {"Hf1": "4 C (2 at 2.24, 1 at 2.29 and 1 at 2.33 Å) and 2 O at 2.40 Å [HfC₄O₂ octahedron, angles 86 to 93°]", "Hf2": "5 C (1 at 2.26, 2 at 2.30 and 2 at 2.34 Å) and 1 O at 2.46 Å [HfC₅O octahedron]", "Hf3": "3 C (1 at 2.21 and 2 at 2.23 Å) and 3 O (1 at 2.33 and 2 at 2.37 Å) [HfC₃O₃ octahedron, angles 83 to 94°]", "C1 and C3": "6 Hf at 2.21 to 2.34 Å", "C2": "6 Hf (2 at 2.29 and 4 at 2.30 Å)", "O": "6 Hf at 2.33 to 2.46 Å"}, "shortest_distances_of_other_pairs_Å": {"Hf–Hf": 3.04}, "lowest_mixture_of_other_formulas": [{"formula": "Hf10C8O", "space_group": "P-1", "share_of_atoms": 0.633, "formation_energy_eV_per_atom": -1.264, "structure_is_from": "our own calculations"}, {"formula": "HfO2", "space_group": "P2_1/c", "share_of_atoms": 0.2, "formation_energy_eV_per_atom": -3.802, "structure_is_from": "the Materials Project"}, {"formula": "Hf3C2", "space_group": "Fddd", "share_of_atoms": 0.167, "formation_energy_eV_per_atom": -0.929, "structure_is_from": "Alexandria"}], "energy_above_that_mixture_meV_per_atom": 46}, "structure": {"cell": {"a": 10.889, "b": 3.255, "c": 9.24, "beta": 115.58}, "sites": [["Hf", "4i", 0.0076, 0, 0.2563], ["Hf", "4i", 0.3351, 0, 0.4245], ["Hf", "4i", 0.3453, 0, 0.9129], ["C", "2a", 0, 0, 0], ["C", "2c", 0, 0, 0.5], ["C", "4i", 0.3355, 0, 0.6691], ["O", "4i", 0.3287, 0, 0.1554]], "relaxed_in": "r²SCAN", "before_relaxation": {"source": "a calculated one from the Alexandria database", "space_group": "C2/m", "cell": {"a": 10.921, "b": 3.265, "c": 9.269, "beta": 115.6}, "sites": [["Hf", "4i", 0.0074, 0, 0.2564], ["Hf", "4i", 0.335, 0, 0.4242], ["Hf", "4i", 0.3449, 0, 0.9123], ["C", "2a", 0, 0, 0], ["C", "2c", 0, 0, 0.5], ["C", "4i", 0.3354, 0, 0.6689], ["O", "4i", 0.3292, 0, 0.1552]]}}, "notes_on_the_results": {"notes": ["Through its 4 C and 2 O, Hf1 shares edges with 12 Hf, and corners with 6 Hf (Hf–C/O–Hf 173 to 180°). Through its 5 C and 1 O, Hf2 shares edges with 12 Hf, and corners with 6 Hf (Hf–C/O–Hf 174 to 180°). Through its 3 C and 3 O, Hf3 shares edges with 12 Hf, and corners with 6 Hf (Hf–C/O–Hf 173 to 180°).", "The relaxed crystal is itself among the listed phases, one from Alexandria.", "No lower state came from starting with parallel spins.", "Its electrons could fill whole bands, but these overlap the next by at least 1.41 eV."]}, "run_times": {"relaxation_and_ground_state": ["The learned potential PET-MAD, first guess at the structure, which DFT may not use (12 atoms): 13 s on 4 vCPUs (AMD EPYC).", "r²SCAN single point, 3 runs (12 atoms): from 21 s (80 k-points, spin-polarised) to 54 s (288 k-points, light settings) on 4 vCPUs, summing to 1.8 min.", "r²SCAN single point, 2 runs (12 atoms, 288 k-points, spin-polarised, light settings): 11 to 14 s each on 16 vCPUs.", "r²SCAN relaxation (12 atoms, 288 k-points, 5 steps): 50 s on 4 vCPUs (Intel Xeon Platinum 8259CL).", "r²SCAN single point with band energies (12 atoms, 288 k-points, bands at 420 k-points): 25 s on 16 vCPUs (Intel Xeon).", "r²SCAN single point with density of states (12 atoms, 135 k-points, 1,080-point k-mesh for the density of states): 11 s on 16 vCPUs (AMD EPYC).", "r²SCAN+SOC single point with density of states (12 atoms, 135 k-points, 1,080-point k-mesh for the density of states): 75 s on 16 vCPUs (Intel Xeon).", "Together these used 48 vCPU-minutes."]}}